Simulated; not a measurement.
{"series": "Capture at the (+1/0) level of Zn_Al in α-Al₂O₃, alone and with a neighbouring defect", "what_changes": "the neighbour", "about": "These values are gathered from the members' own records, and the series may have further members that aren't given here. A pair of members is compared in the methods that have both. The methods disagree on it if two put it in opposite orders, each by more than any stated margin, and it's otherwise too close to tell if one is within that margin. Signs are counted likewise. A percentage is null where the mean size is within the margin. Agreement between methods doesn't show that they're right.", "quantities": [{"quantity": "the level above the valence band, in eV", "methods_and_checks": ["DFT, in supercells of 120 to 224 sites, with the screened hybrid HSE06, r²SCAN with 1/ε∞ of exact exchange (DD-r²SCAN), the middle-range hybrid HISS and plain r²SCAN. Each has its own band edges and its own curves, along the line between the two charges' minima. A small v is a vacancy. HSE06's levels passed their lab check, missing 55 measured ones, mostly in Si, Ge and GaN, by 0.13 eV on average (10% of the gap), while HISS's and r²SCAN's failed it. HSE06's differences within a host missed by 0.14 eV, nearly their own mean size, its only three in oxides were about 0.4 eV too shallow, and no gate oxide or silicon nitride was checked."], "members": [{"member": "Zn_Al", "note": "Its own record has further notes.", "HSE06": 0.57, "r²SCAN": 0.24}, {"member": "Zn_Al–v_Al", "note": "Its own record has further notes. The search for starts, in HSE06 or r²SCAN, met a state well under its own lowest Zn_Al–v_Al(+1), at this charge or another, in which the host had rearranged further or another defect had formed. That state wasn't taken as a start. The search for starts, in HSE06 or r²SCAN, met a state well under its own lowest Zn_Al–v_Al(0), at this charge or another, in which the host had rearranged further or another defect had formed. That state wasn't taken as a start."}, {"member": "Zn_Al–v_O", "HSE06": 3.81, "DD-r²SCAN": 4.88, "HISS": 4.52, "r²SCAN": 2.96}, {"member": "Zn_Al–H_i", "HSE06": 0.56, "DD-r²SCAN": 1.58, "HISS": 1.05}, {"member": "C_O–Zn_Al", "note": "0 is never the stable charge. Its own record has further notes. In C_O–Zn_Al(+1), C has left its site.", "HSE06": 3.46, "DD-r²SCAN": 4.31, "HISS": 4.03, "r²SCAN": 2.44}, {"member": "N_O–Zn_Al", "note": "+1 is never the stable charge. Its own record has further notes.", "HSE06": 1.55, "DD-r²SCAN": 2.34, "HISS": 2.07, "r²SCAN": 0.46}, {"member": "F_O–Zn_Al", "HSE06": 0.56, "DD-r²SCAN": 1.58, "HISS": 1.05, "r²SCAN": 0.27}, {"member": "Mg_Al–Zn_Al", "note": "Its own record has further notes.", "DD-r²SCAN": 1.35, "HISS": 0.82}, {"member": "Cl_O–Zn_Al", "note": "Its own record has further notes.", "HSE06": 0.8, "DD-r²SCAN": 1.85, "HISS": 1.31, "r²SCAN": 0.18}, {"member": "Ca_Al–Zn_Al", "note": "Its own record has further notes. The search for starts, in HSE06 or r²SCAN, met a state well under its own lowest Ca_Al–Zn_Al(+1), at this charge or another, in which the host had rearranged further or another defect had formed. That state wasn't taken as a start.", "HSE06": 0.89, "HISS": 1.42, "r²SCAN": 0.22}, {"member": "Zn_Al–Zn_Al", "note": "Its own record has further notes.", "HSE06": 0.61, "DD-r²SCAN": 1.59, "HISS": 1.05, "r²SCAN": 0.26}, {"member": "Ga_Al–Zn_Al", "HSE06": 0.61, "r²SCAN": 0.25}, {"member": "Ge_Al–Zn_Al", "note": "Its own record has further notes.", "HSE06": 0.42, "DD-r²SCAN": 1.25, "r²SCAN": 0.19}, {"member": "Y_Al–Zn_Al", "HSE06": 0.68, "HISS": 1.19}, {"member": "La_Al–Zn_Al", "note": "Its own record has further notes. The search for starts, in HSE06 or r²SCAN, met a state well under its own lowest La_Al–Zn_Al(+1), at this charge or another, in which the host had rearranged further or another defect had formed. That state wasn't taken as a start.", "HSE06": 0.7, "DD-r²SCAN": 1.69, "HISS": 1.14, "r²SCAN": 0.21}, {"member": "Hf_Al–Zn_Al", "HSE06": 0.4, "HISS": 0.7, "r²SCAN": 0.16}]}, {"quantity": "the mean of the two charges' relaxation energies, in eV", "methods_and_checks": ["DFT, in supercells of 120 to 224 sites, with the screened hybrid HSE06, r²SCAN with 1/ε∞ of exact exchange (DD-r²SCAN), the middle-range hybrid HISS and plain r²SCAN. Each has its own band edges and its own curves, along the line between the two charges' minima. A small v is a vacancy. These missed their lab check: 20 in HSE06, mostly in GaN, were too large by 0.17 eV on average (53% of their mean), as an offset and not a factor, though changes within a host were good to 28%."], "members": [{"member": "Zn_Al", "note": "Its own record has further notes.", "HSE06": 0.75, "r²SCAN": 0.59}, {"member": "Zn_Al–v_Al", "note": "Its own record has further notes."}, {"member": "Zn_Al–v_O", "HSE06": 1.59, "DD-r²SCAN": 1.67, "HISS": 1.7, "r²SCAN": 1.55}, {"member": "Zn_Al–H_i", "HSE06": 1.17, "DD-r²SCAN": 1.52, "HISS": 1.5}, {"member": "C_O–Zn_Al", "note": "0 is never the stable charge. Its own record has further notes. In C_O–Zn_Al(+1), C has left its site.", "HSE06": 3.24, "DD-r²SCAN": 3.5, "HISS": 3.55, "r²SCAN": 3.01}, {"member": "N_O–Zn_Al", "note": "+1 is never the stable charge. Its own record has further notes. HSE06's and r²SCAN's rest on an extended curve.", "HISS": 4.39}, {"member": "F_O–Zn_Al", "note": "r²SCAN's rests on an extended curve.", "HSE06": 1.08, "HISS": 1.44, "r²SCAN": 0.74}, {"member": "Mg_Al–Zn_Al", "note": "Its own record has further notes. HSE06's rests on an extended curve.", "HSE06": 1.01, "DD-r²SCAN": 1.33, "HISS": 1.29}, {"member": "Cl_O–Zn_Al", "note": "Its own record has further notes. r²SCAN's rests on an extended curve.", "HSE06": 1.31, "DD-r²SCAN": 1.65, "HISS": 1.62, "r²SCAN": 0.86}, {"member": "Ca_Al–Zn_Al", "note": "Its own record has further notes. HSE06's and r²SCAN's rest on an extended curve.", "HSE06": 1.58, "DD-r²SCAN": 1.81, "HISS": 1.79}, {"member": "Zn_Al–Zn_Al", "note": "Its own record has further notes.", "HSE06": 0.71, "HISS": 1.18, "r²SCAN": 0.52}, {"member": "Ga_Al–Zn_Al", "HSE06": 0.77, "r²SCAN": 0.61}, {"member": "Ge_Al–Zn_Al", "note": "Its own record has further notes. HSE06's and r²SCAN's rest on an extended curve.", "DD-r²SCAN": 1.25, "HISS": 1.2, "r²SCAN": 0.69}, {"member": "Y_Al–Zn_Al", "HSE06": 1.17, "DD-r²SCAN": 1.53, "HISS": 1.5}, {"member": "La_Al–Zn_Al", "note": "Its own record has further notes. r²SCAN's rests on an extended curve.", "HSE06": 1.24, "DD-r²SCAN": 1.62, "HISS": 1.59, "r²SCAN": 0.59}, {"member": "Hf_Al–Zn_Al", "note": "HSE06's and r²SCAN's rest on an extended curve.", "HSE06": 0.84, "DD-r²SCAN": 1.27, "HISS": 1.21, "r²SCAN": 0.69}]}, {"quantity": "the classical barrier to capturing an electron, in eV, where the level is in the gap and the curves give one under 2.5", "methods_and_checks": ["DFT, in supercells of 120 to 224 sites, with the screened hybrid HSE06, r²SCAN with 1/ε∞ of exact exchange (DD-r²SCAN), the middle-range hybrid HISS and plain r²SCAN. Each has its own band edges and its own curves, along the line between the two charges' minima. A small v is a vacancy. These missed their lab check: half of 16 in HSE06 were 0.12 to 2.3 eV where the measured activation energy is under 0.09, so a high one doesn't show that the real capture is slow."], "members": [{"member": "Zn_Al", "note": "Its own record has further notes. HSE06's is over 2.5."}, {"member": "Zn_Al–v_Al", "note": "Its own record has further notes. HSE06's is over 2.5."}, {"member": "Zn_Al–v_O"}, {"member": "Zn_Al–H_i", "note": "HSE06's is over 2.5."}, {"member": "C_O–Zn_Al", "note": "0 is never the stable charge. Its own record has further notes. In C_O–Zn_Al(+1), C has left its site. HSE06's, HISS's and r²SCAN's rest on an extended curve.", "HSE06": 0.0, "HISS": 0.01, "r²SCAN": 0.0}, {"member": "N_O–Zn_Al", "note": "+1 is never the stable charge. Its own record has further notes. HSE06's rests on an extended curve.", "HSE06": 0.01}, {"member": "F_O–Zn_Al", "note": "HSE06's is over 2.5."}, {"member": "Mg_Al–Zn_Al", "note": "Its own record has further notes. HSE06's is over 2.5."}, {"member": "Cl_O–Zn_Al", "note": "Its own record has further notes. HSE06's is over 2.5."}, {"member": "Ca_Al–Zn_Al", "note": "Its own record has further notes. HSE06's is over 2.5."}, {"member": "Zn_Al–Zn_Al", "note": "Its own record has further notes. HSE06's is over 2.5. In HSE06 the carrier moves to other atoms on the way to the conduction band, and the curves follow it."}, {"member": "Ga_Al–Zn_Al", "note": "HSE06's is over 2.5."}, {"member": "Ge_Al–Zn_Al", "note": "Its own record has further notes. HSE06's is over 2.5."}, {"member": "Y_Al–Zn_Al", "note": "HSE06's is over 2.5."}, {"member": "La_Al–Zn_Al", "note": "Its own record has further notes. HSE06's is over 2.5."}, {"member": "Hf_Al–Zn_Al", "note": "HSE06's is over 2.5."}]}, {"quantity": "the classical barrier to capturing a hole, in eV, where the level is in the gap and the curves give one under 2.5", "methods_and_checks": ["DFT, in supercells of 120 to 224 sites, with the screened hybrid HSE06, r²SCAN with 1/ε∞ of exact exchange (DD-r²SCAN), the middle-range hybrid HISS and plain r²SCAN. Each has its own band edges and its own curves, along the line between the two charges' minima. A small v is a vacancy. These missed their lab check: half of 16 in HSE06 were 0.12 to 2.3 eV where the measured activation energy is under 0.09, so a high one doesn't show that the real capture is slow."], "members": [{"member": "Zn_Al", "note": "Its own record has further notes.", "HSE06": 0.01, "r²SCAN": 0.05}, {"member": "Zn_Al–v_Al", "note": "Its own record has further notes. HSE06's and DD-r²SCAN's rest on an extended curve.", "HISS": 0.0}, {"member": "Zn_Al–v_O"}, {"member": "Zn_Al–H_i", "note": "DD-r²SCAN's and HISS's rest on an extended curve.", "HSE06": 0.05, "DD-r²SCAN": 0.0}, {"member": "C_O–Zn_Al", "note": "0 is never the stable charge. Its own record has further notes. In C_O–Zn_Al(+1), C has left its site. HSE06's is not found, as the level stops moving.", "r²SCAN": 0.24}, {"member": "N_O–Zn_Al", "note": "+1 is never the stable charge. Its own record has further notes. HSE06's is not found, as the level stops moving. HISS's and r²SCAN's rest on an extended curve."}, {"member": "F_O–Zn_Al", "note": "DD-r²SCAN's, HISS's and r²SCAN's rest on an extended curve.", "DD-r²SCAN": 0.01, "r²SCAN": 0.07}, {"member": "Mg_Al–Zn_Al", "note": "Its own record has further notes. HSE06's, DD-r²SCAN's and HISS's rest on an extended curve.", "DD-r²SCAN": 0.0, "HISS": 0.04}, {"member": "Cl_O–Zn_Al", "note": "Its own record has further notes. HSE06's, DD-r²SCAN's and r²SCAN's rest on an extended curve.", "HSE06": 0.04, "HISS": 0.01, "r²SCAN": 0.08}, {"member": "Ca_Al–Zn_Al", "note": "Its own record has further notes. HSE06's, DD-r²SCAN's and r²SCAN's rest on an extended curve.", "HSE06": 0.06, "DD-r²SCAN": 0.01}, {"member": "Zn_Al–Zn_Al", "note": "Its own record has further notes.", "HSE06": 0.0}, {"member": "Ga_Al–Zn_Al", "HSE06": 0.01, "r²SCAN": 0.05}, {"member": "Ge_Al–Zn_Al", "note": "Its own record has further notes. HSE06's, DD-r²SCAN's and r²SCAN's rest on an extended curve.", "HSE06": 0.04, "r²SCAN": 0.08}, {"member": "Y_Al–Zn_Al", "note": "In DD-r²SCAN the carrier moves to other atoms on the way to the valence band, and the curves follow it.", "DD-r²SCAN": 0.07, "HISS": 0.0}, {"member": "La_Al–Zn_Al", "note": "Its own record has further notes. HSE06's, DD-r²SCAN's, HISS's and r²SCAN's rest on an extended curve.", "HSE06": 0.04, "DD-r²SCAN": 0.01, "r²SCAN": 0.05}, {"member": "Hf_Al–Zn_Al", "note": "HSE06's, DD-r²SCAN's and r²SCAN's rest on an extended curve.", "HSE06": 0.05, "DD-r²SCAN": 0.01, "HISS": 0.04, "r²SCAN": 0.09}]}]}